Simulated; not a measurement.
{"formula": "BaLa2Ni4Ga2", "space_group": "C2/m", "property": "plasma frequency and Fermi velocity", "method": {"name": "r²SCAN", "program": "The DFT code and BoltzTraP2 26.3.1", "known_error": "In our tests on 28 metals, its plasma frequencies missed the measured ones by 13% in the median and were mostly too high, most of all in the magnets Fe and FeSn, at 1.7 and 2.6 times the measured."}, "notes": ["BoltzTraP2 interpolated the bands from 897 irreducible k-points. The sums over the Fermi surface are at 300 K, without spin–orbit coupling. The plasma frequency is Drude's, unscreened. All electrons are taken to have one mean free path λ, which isn't calculated. Correlations that make electrons heavier are left out."], "structure": {"cell": {"a": 10.978, "b": 4.209, "c": 8.098, "beta": 100}, "sites": [["Ba", "2a", 0, 0, 0], ["La", "4i", 0.3813, 0, 0.6135], ["Ni", "4i", 0.0949, 0, 0.6321], ["Ni", "4i", 0.2526, 0, 0.908], ["Ga", "4i", 0.317, 0, 0.2155]], "relaxed_in": "r²SCAN", "starting_structure": "a calculated one from the Open Quantum Materials Database"}, "values": {"plasma_frequency_eV": 2.88, "rms_fermi_velocity_1e5_m_per_s": 3.11, "resistivity_times_mean_free_path_1e-16_ohm_m2": 20.4, "lowest_plasma_frequency_eV": 2.19, "highest_plasma_frequency_eV": 3.6, "resistivity_times_mean_free_path_along_best_axis_1e-16_ohm_m2": 14.8, "resistivity_times_mean_free_path_along_worst_axis_1e-16_ohm_m2": 30.2}, "ground_state": {"method": "r²SCAN", "program": "dft", "energy_above_hull_meV_per_atom": 68, "magnetic_order": "none"}, "notes_on_the_results": {"notes": ["The plasma frequency is 3.60 eV along b, 2.69 at 19° from the normal to the ab plane and 2.19 at 19° from a, with a root mean square of 2.88. On their own k-mesh, these sums have 0.67 states per eV and atom at the Fermi level.", "The resistivity times λ is 14.8 × 10⁻¹⁶ Ω m² along b, 21.6 at 9° from the normal to the ab plane and 30.2 at 9° from a, with a harmonic mean of 20.4."]}, "run_times": {"this_property": ["r²SCAN single point with band energies, 5 runs (9 atoms, 240 k-points): from 16 s (bands at 124 k-points) to 33 s (bands at 897 k-points) on 16 vCPUs (AMD EPYC), summing to 1.7 min.", "BoltzTraP2, band interpolation and Boltzmann transport, 3 runs (9 atoms, 7 bands): from 2 s (124 irreducible k-points) to 5 s (897 irreducible k-points) on 4 vCPUs (AMD EPYC), summing to 10 s.", "Together these used 28 vCPU-minutes."]}}